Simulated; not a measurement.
{"formula": "Ca2Pd2Hg", "space_group": "Immm", "property": "optical response and colour of a metal", "method": {"name": "r²SCAN", "program": "dft", "known_error": "In our tests on 21 metals, its reflectance near 633 nm missed the measured one by 4 percentage points in the median, but by 19 to 28 in copper, TiN and AuAl₂, and in an earlier test by 38 in VN."}, "notes": ["The spectrum is that of independent particles, without local fields or spin–orbit coupling. The free electrons' damping isn't calculated, but taken as 0.1 eV. The transitions between bands are smeared by 0.1 eV, and their lifetimes, which would smooth peaks and dips, are left out.", "A reflectance is a flat surface's at normal incidence, and the colour is that of its mirror reflection in daylight. They and ε are means over polarisations. The film is free-standing and has that mean ε, and the sunlight is AM1.5G. The sphere is far smaller than the wavelength, and a value for a range is a mean over photon energy.", "The lowest plasmon is taken as the first energy at which ε₁ rises through zero with an ε₂ under 2, or under 5 if that zero is sharp. The strongest peak of energy loss can lie far higher. Over 8 eV ε₁ often grazes zero, so the plasmon can be many eV wide, and another zero could have counted. Its energy hasn't been tested against measurement."], "values": {"unscreened_plasma_energy_of_free_electrons_eV": 5.23, "least_unscreened_plasma_energy_over_polarisations_eV": 4.5, "polarisation_of_plasmon_and_onset": "along a", "lowest_plasmon_eV": 9.44, "interband_onset_eV": null, "reflectance_percent": {"450 nm": 42, "550 nm": 53, "633 nm": 55, "650 nm": 55}, "permittivity_at_633_nm": {"ε1": -5.2, "ε2": 11}, "interband_ε2": {"0.5 eV": 30, "0.75 eV": 22, "1 eV": 17, "1.25 eV": 16, "1.5 eV": 9.4, "2 eV": 10, "3 eV": 6.7, "5 eV": 4.4}, "plasmonic_quality_−ε1/ε2_at_633_nm": 0.45, "colour_CIELAB": {"L*": 77, "a*": -1, "b*": 10, "C*": 10}, "sunlight_absorbed_by_an_opaque_piece_percent": 40, "daylight_through_a_10_nm_film_percent": 41, "width_of_hyperbolic_range_eV": 0.0, "absorption_of_a_small_sphere_in_water_um2_per_um3": {"400 to 700 nm": 28, "700 to 1350 nm": 8.7}, "mean_interband_ε2_from_800_to_2500_nm": 18}, "structure": {"cell": {"a": 4.511, "b": 5.877, "c": 8.494}, "sites": [["Ca", "4i", 0, 0, 0.298], ["Pd", "4g", 0, 0.2719, 0], ["Hg", "2b", 0, 0.5, 0.5]], "relaxed_in": "r²SCAN", "starting_structure": "a calculated one, made by putting other elements into a structure from the Materials Project or the Crystallography Open Database and relaxing it with the learned potential PET-OMat"}, "ground_state": {"method": "r²SCAN", "program": "dft", "energy_above_hull_meV_per_atom": 0, "magnetic_order": "none"}, "notes_on_the_results": {"notes": ["The free electrons' plasma energy is 5.23 eV (6.3 along a, 4.7 along b and 4.5 along c). The plasmon is given for light polarised along a, where the crystal conducts best. That polarisation's ε₁ first rises through zero at 7.55 eV, but with an ε₂ of 2.0 that is too damped to count as a plasmon. With such a loss a zero counts only if its width is under a fifth of its energy, and this one's width is 2.07 eV. The lowest zero that is sharp, or has little loss, is the plasmon at 9.44 eV.", "For light polarised along a, the ε₂ of the transitions between bands is already over 1 at 0.3 eV, the lowest energy that is looked at, so no onset is given. A clear window, in which it stays under 1 just above the plasmon, is looked for only where the plasmon lies under 5 eV.", "At 633 nm, by axis, ε is −11 + 11i along a, −4.6 + 13i along b and −0.32 + 10i along c. Depending on the polarisation, it reflects 68% along a, 55% along b and 43% along c, a contrast of 25 points.", "The absorption of a small sphere of it in water has no strong, clear peak between 0.5 and 5 eV, but rises to 99 μm² per μm³ by 5 eV. The sphere's plasmon needs ε₁ near −3.5 and a small ε₂.", "From 2.35 eV to 4.45 eV, ε₁ is negative for one polarisation and positive for another, and that is the widest of several such stretches. But to count as hyperbolic it has to be larger in size than ε₂ in both, and no such range is 0.05 eV wide. Within that stretch it comes nearest at 3.32 eV, where ε is −1.8 + 5.3i along a, −4.2 + 6.6i along b and 3.6 + 6.3i along c."]}, "run_times": {"this_property": ["r²SCAN single point with independent-particle optics (5 atoms, 576 k-points, 288-point k-mesh for the optics, 92 bands, k·p interpolation between the k-points): 96 s on 4 vCPUs (Intel Xeon)."]}}